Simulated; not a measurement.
{"formula": "SrAs2O6", "space_group": "P6_3/mcm", "property": "surface energy and band edges", "of": {"face": "(1 0 -1 1)", "termination": "O, with O at 0.29 Å and As at 0.57 Å beneath it as cut"}, "method": {"name": "r²SCAN on a slab, with HSE06 for the band edges that are marked so", "program": "dft", "known_error": "In our tests on ten faces, ionisation energies were on average 0.4 eV off in HSE06 and 0.8 in r²SCAN, and up to 1.1 and 1.7 too low (MgO), and seven faces' affinities 0.3 and 0.4 eV off on average, and up to 0.9 and 1.2; the surface energy is untested."}, "notes": ["The band edges are the crystal's own, and leave out the face's states in the gap.", "The cut parts a slightly buckled plane of atoms, and a face that ends in the whole plane can have very different values.", "The cut breaks 10.5 As–O (1.84 Å) and 3.5 Sr–O (2.52 Å) bonds per nm², for the two new faces together.", "The slab is bare and stoichiometric. A learned potential (PET-OMat) chose its cut and starting positions, from which r²SCAN relaxed it, with its middle held. A reconstruction may have been missed.", "The remaining notes are on the crystal's structure and ground state.", "The gap in r²SCAN is typically 20 to 30% too narrow, by our tests."], "structure": {"cell": {"a": 4.868, "c": 10.926}, "sites": [["Sr", "2a", 0, 0, 0.25], ["As", "4d", "1/3", "2/3", 0], ["O", "12k", 0.3826, 0, 0.0949]], "relaxed_in": "r²SCAN", "starting_structure": "a calculated one from the Materials Project", "slab": {"atoms": 90, "thickness_A": 19.7, "surface_cell": {"a": 4.87, "b": 11.96, "gamma": 78.3}}}, "values": {"surface_energy_J_per_m2": 0.87, "ionisation_energy_eV": 8.18, "electron_affinity_eV": 3.79, "ionisation_energy_hse06_eV": 9.03, "electron_affinity_hse06_eV": 3.46, "gap_at_face_eV": 3.81, "filled_surface_states_above_valence_top_eV": 0.58, "tensile_surface_stress_averaged_over_directions_N_per_m": 1.0, "outer_atoms_move_out_from_slab_middle_A": {"O": 0.29}}, "ground_state": {"method": "r²SCAN", "program": "dft", "energy_above_hull_meV_per_atom": 0, "magnetic_order": "none"}, "run_times": {"this_property": ["The learned potential PET-OMat, first guess at the structure, which DFT may not use (18 atoms): 10 s on 4 vCPUs (Intel Xeon).", "The learned potential PET-OMat, screening and relaxations of candidate slabs, 3 runs (at most 128 atoms): from 2.4 min (1 face) to 10 min (14 faces) on 16 vCPUs (AMD EPYC), summing to 15 min.", "r²SCAN relaxation in a fixed cell, 8 runs (8 k-points, cell with vacuum): from 34 s (54 atoms, 5 steps) to 2.2 min (90 atoms, 5 steps) on 16 vCPUs, summing to 9.2 min.", "r²SCAN single point, 11 runs (cell with vacuum): from 14 s (72 atoms, 3 k-points) to 83 s (108 atoms, 10 k-points) on 16 vCPUs (Intel Xeon), summing to 7.1 min.", "r²SCAN single point, 4 runs: from 26 s (18 atoms, 60 k-points) to 51 s (54 atoms, 6 k-points, cell with vacuum) on 4 vCPUs (Intel Xeon), summing to 2.6 min.", "r²SCAN single point with band energies, 4 runs (10 k-points, cell with vacuum): from 68 s (90 atoms, bands at 18 k-points) to 3.7 min (108 atoms, bands at 18 k-points) on 16 vCPUs (Intel Xeon), summing to 9.8 min.", "r²SCAN single point with band energies, 2 runs (18 atoms, bands at 1 k-point): 10 s (50 k-points) and 15 s (32 k-points) on 4 vCPUs (Intel Xeon).", "HSE06 single point with band energies (18 atoms, 32 k-points, bands at 2 k-points): 17 s on 16 vCPUs (AMD EPYC).", "HSE06 single point, 4 runs (cell with vacuum): from 86 s to 5.1 min (both of those: 54 atoms, 6 k-points) on 16 vCPUs (Intel Xeon), summing to 11 min.", "Together these used 14 vCPU-hours.", "These runs were for 4 cuts of its faces together."]}}